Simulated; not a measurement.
{"formula": "Tl2MnTe2", "space_group": "Ibam", "property": "magnetic ordering temperature, exchange couplings and magnons", "method": {"name": "r²SCAN linear response, with a classical Monte Carlo", "program": "The DFT code and UppASD 6.0.2"}, "notes": ["The spins are turned slightly, with all the electrons free to relax, and the energy is mapped on E = −Σ J e·e over pairs of unit vectors, so a positive J favours parallel spins.", "The magnons are from linear spin-wave theory without anisotropy.", "The Curie–Weiss temperature is much rougher than an ordering temperature, and can have the wrong sign where couplings compete.", "A coupling's neighbours are the number of such pairs that an atom of its first site has, on average.", "With the same couplings, quantum spins S would have mean-field and Curie–Weiss temperatures (S + 1)/S times as large as these classical ones.", "The values leave out spin–orbit coupling.", "The remaining notes are on the crystal's structure and ground state.", "Without a U, the gap in r²SCAN+rVV10 of a compound with moments on an open d shell can be several times too narrow.", "With spin–orbit coupling a gap in r²SCAN+rVV10 is usually too narrow, so it needn't be nearer the real one than the gap without.", "r²SCAN+rVV10 can choose the wrong magnetic order, or give one to a crystal that really has none."], "caution": "Some of these results are doubtful; see the notes after them.", "structure": {"cell": {"a": 7.155, "b": 13.811, "c": 6.72}, "sites": [["Tl", "8j", 0.1741, 0.3588, 0], ["Mn", "4a", 0, 0, 0.25], ["Te", "8j", 0.2056, 0.1133, 0]], "relaxed_in": "r²SCAN+rVV10", "starting_structure": "a calculated one, made by putting other elements into a structure from the Materials Project or the Crystallography Open Database and relaxing it with the learned potential PET-OMat"}, "values": {"neel_temperature_K": null, "mean_field_temperature_K": 452, "curie_weiss_temperature_K": -576, "model_keeps_the_order": true, "magnon_bandwidth_meV": 47, "fastest_magnon_speed_km_per_s": 24, "slowest_magnon_speed_km_per_s": 2.0, "mean_spins_with_what_they_induce_μB": {"Mn": 4.85}, "chief_couplings": [{"pair": "Mn–Mn", "distance_Å": 3.36, "neighbours": 2, "spins": "opposed", "J_meV": -59.2}, {"pair": "Mn–Mn", "distance_Å": 6.72, "neighbours": 2, "spins": "parallel", "J_meV": -3.0}, {"pair": "Mn–Mn", "distance_Å": 7.15, "neighbours": 2, "spins": "opposed", "J_meV": -4.2}, {"pair": "Mn–Mn", "distance_Å": 7.9, "neighbours": 4, "spins": "parallel", "J_meV": -1.2}, {"pair": "Mn–Mn", "distance_Å": 8.47, "neighbours": 8, "spins": "half opposed", "J_meV": -0.8}]}, "ground_state": {"method": "r²SCAN+rVV10", "program": "dft", "energy_above_hull_meV_per_atom": 15, "magnetic_order": "antiferromagnetic"}, "notes_on_the_results": {"notes": ["In this calculation it is an insulator.", "All of one atom's couplings add up to: Mn +117 meV. In such a sum each counts as positive where it favours this order. The model fades them out between 7 and 14 Å, and each sum is of the faded ones, though the chief couplings are given whole. In the model, parallel spins lie 133 meV per spin above this order, with the structure held.", "This order isn't quite stable in the model, but cooling it in UppASD finds nothing that is lower by a thousandth of its energy.", "In a classical Monte Carlo (UppASD) it orders at 86 K, against 452 K in mean field. In two directions or three the order has next to no stiffness against a slow twist, since its couplings are weak there, or cancel. The Monte Carlo's figure then rests on what little holds the order together, and on the shape of the sample that was simulated, so it isn't given as a value. Whether and where the real crystal orders would also depend on quantum fluctuations and on the anisotropy, which is left out.", "The response is on a k-mesh of 30 points, with a smearing of 0.05 eV.", "For Cr, Mn, Fe and Ni, r²SCAN's couplings are usually too strong (judging by Alaei et al., arXiv:2504.15764). Classical spins order too low, which partly hides that in the temperature.", "The remaining notes are on the crystal's structure and ground state.", "In its magnetic order, a distortion strains the crystal by up to 1.2% and shifts atoms by up to 0.04 Å, which is averaged out in the structure that is given.", "The ground state's band edges weren't searched for again with spin–orbit coupling, so its gap with that may be too wide."]}, "run_times": {"this_property": ["r²SCAN single point (20 atoms, 30 k-points, spin-polarised, light settings): 11 s on 16 vCPUs (Intel Xeon).", "r²SCAN single point with exchange couplings (20 atoms, 30 k-points, spin-polarised): 5.7 min on 16 vCPUs (Intel Xeon).", "UppASD, classical Heisenberg Monte Carlo temperature scan with the model's ground state and spin waves (4 spins and 128 couplings per cell, supercells of some thousands of spins): 4.5 min on 2 vCPUs (AMD EPYC).", "Together these used 1.7 vCPU-hours."]}}